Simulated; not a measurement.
{"formula": "CaNb2O6", "space_group": "Pbcn", "property": "an insulator's band gap by Slater's half-occupation idea, a semilocal stand-in for GW", "method": {"name": "the DFT-1/2 method, starting from the crystal as relaxed in r²SCAN", "program": "VASP 6.6.1; Quantum ESPRESSO 7.5 for the free atoms' tabulated potentials", "run_in": "PBEsol-1/2", "in_general": "Ferreira, Marques and Teles's method (2008) adds to PBEsol the change in an atom's potential on losing half an electron, cut off to give the widest gap. It is self-consistent, without spin–orbit coupling. Quantum ESPRESSO's atomic code gives that change in the potential, and VASP the levels. Our own scripts trim the change, add it to the PAW data, choose the shells and radii, and find the band edges.", "caveats": ["Its base functional and its rule for d shells were kept here partly because the alternatives overshot measured gaps further, and this crystal may have been among those compared."]}, "structure": {"cell": {"a": 15.001, "b": 5.784, "c": 5.218}, "sites": [["Ca", "4c", 0, 0.2221, 0.25], ["Nb", "8d", 0.1651, 0.3138, 0.7009], ["O", "8d", 0.0884, 0.0986, 0.5954], ["O", "8d", 0.0997, 0.4304, 0.9916], ["O", "8d", 0.243, 0.3599, 0.3766]], "relaxed_in": "r²SCAN", "starting_structure": "a measured one from the Crystallography Open Database"}, "values": {"band_gap_in_PBEsol-1/2_in_eV": 5.27, "excess_of_the_least_direct_gap_over_the_band_gap_in_PBEsol-1/2_in_eV": 0}, "notes_on_the_results": {"notes": ["Band gap in PBEsol-1/2, by VASP, on the structure that r²SCAN gave: 5.27 eV, direct, at Γ.", "In plain PBEsol, the valence top's projection on the atoms' orbitals is 95% O p. Half an electron was taken from O 2p.", "The radius was scanned on a coarser k-mesh, where plain PBEsol gives a gap of 3.78 eV. With O 2p's potential cut off at 1.24, 1.45 and 1.70 Å, the gap is 5.12, 5.28 and 4.98 eV, so 1.42 Å was taken, at the peak of a curve through those.", "With the correction, the projection is 94% O p at the valence top, and 85% Nb d and 12% O p at the conduction bottom.", "Band gap in r²SCAN itself, by our DFT code in the ground state: 4.22 eV, indirect, from a point near k = (0, 0, 0.32) to Γ. Here k is in the reciprocal axes of the conventional cell."]}, "run_times": {"this_calculation": ["VASP, PBEsol-1/2 ground state and band-edge search, with the coarser runs that choose the correction (36 atoms, 24 k-points): 17 min on 16 vCPUs (Intel Xeon)."]}}